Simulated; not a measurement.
{"formula": "RbPaCl5", "space_group": "C2/c", "property": "orbital make-up of the electronic states", "method": {"name": "r²SCAN+rVV10, with Löwdin's projections of the states", "program": "our DFT code", "known_error": "In our tests on 61 crystals, our DFT code and VASP agreed within 0.05 eV on a centre and 1 point on a share nine times in ten, but another choice of orbitals often changes a share by 10 to 60% of itself, and typically moves a centre by 0.1 eV, or by 0.3 for an early metal's d and 0.7 for a metal's p."}, "notes": ["Our DFT code projects the states on free atoms' orbitals, made orthogonal by Löwdin's method, and our own script averages over energy, so counts and shares are approximate.", "A shell's centre is the mean energy of the middle 80% of its filled states, over all its element's atoms, and its marks are the means around their 10% and 90% points. Its count includes its share of the bonds, so a formally empty shell has one too.", "Energies are from the valence-band top, and states are counted down to −12 eV, or −17 for Rb 4p, Pa 6d and Cl 3p. A shell may have gaps between its marks, so its centre is a mean and needn't be a level. Weight in a distant band can pull a mark far out, and the centre too.", "In reality the 5f states of Pa are much changed by spin–orbit coupling and by correlation, which are left out, so their figures are only a rough guide.", "The shares of the highest filled and the lowest empty state are means over any states that are degenerate with them. Those within 0.3 eV can differ, since a flatter band nearby can outweigh that state.", "The rest of the states lies in shells that aren't named, such as most elements' outer s, or in no orbital, as between the atoms. Most metals' empty p shells aren't projected on, so their neighbours' counts and shares take in part of that weight.", "The d shell of Pa is wide enough to take in part of the neighbours' states, so its weight in the filled states can be too high.", "These states are calculated without spin–orbit coupling, which would split Rb 4p.", "The remaining notes are on the crystal's structure and ground state.", "Few compounds of Pa have been made, so a missing competing phase is likelier than usual.", "A partly filled 5f shell has several states in r²SCAN, and a calculation can end in one that is up to 0.1 eV per atom above the lowest, with another gap and another ranking of the magnetic orders.", "r²SCAN puts the filled 5f levels of protactinium too high and the empty ones too low, so the real gap may be much wider than r²SCAN's, as it was by 1.5 to 2 eV in our tests of three dioxides.", "With spin–orbit coupling a gap in r²SCAN+rVV10 is usually too narrow, so it needn't be nearer the real one than the gap without.", "r²SCAN+rVV10 can choose the wrong magnetic order, or give one to a crystal that really has none."], "caution": "The crystal's structure or ground state is in some doubt; see the notes after the results.", "structure": {"cell": {"a": 11.662, "b": 7.451, "c": 11.1, "beta": 114.2}, "sites": [["Rb", "4e", 0, 0.5025, 0.25], ["Pa", "4a", 0, 0, 0], ["Cl", "4e", 0, 0.0364, 0.25], ["Cl", "8f", 0.1185, 0.3064, 1.0396], ["Cl", "8f", 0.2055, 0.1783, 0.6205]], "relaxed_in": "r²SCAN+rVV10", "starting_structure": "a calculated one from the Alexandria database"}, "values": {"filled_shells": {"Rb 4p": {"electrons_per_atom": 6.0, "centre_eV": -11.22, "lower_mark_eV": -11.3, "upper_mark_eV": -11.2}, "Pa 6d": {"electrons_per_atom": 2.1, "centre_eV": null, "lower_mark_eV": null, "upper_mark_eV": -3.8}, "Pa 5f": {"electrons_per_atom": 1.8, "centre_eV": -1.56, "lower_mark_eV": -4.2, "upper_mark_eV": 0.0}, "Cl 3p": {"electrons_per_atom": 5.4, "centre_eV": -4.0, "lower_mark_eV": -5.2, "upper_mark_eV": -3.0}}, "shares_within_0.3_eV_of_the_valence_band_top_percent": {"Pa 5f": 100}, "shares_within_0.3_eV_of_the_conduction_band_bottom_percent": {"Pa 5f": 89, "Cl 3p": 7, "Pa 6d": 1, "the rest": 3}, "shares_of_the_highest_filled_state_percent": {"Pa 5f": 100}, "shares_of_the_lowest_empty_state_percent": {"Pa 5f": 90, "Cl 3p": 5, "Pa 6d": 2, "the rest": 4}}, "ground_state": {"method": "r²SCAN+rVV10", "program": "our DFT code", "energy_above_hull_meV_per_atom": 59, "magnetic_order": "antiferromagnetic", "kind_of_order_is_decided_in_this_method": false}, "notes_on_the_results": {"notes": ["Part of Pa 6d lies far down, among the s bands, which pull its lower mark down to −16.2 eV, and can pull its centre too, which comes out at −6.66 eV, so neither is given as a value.", "The highest energy at which Rb 4p holds most of the states is −11.15 eV, and the next band begins 4.75 eV above that.", "The remaining notes are on the crystal's structure and ground state.", "The crystal's relaxation moved far from the starting structure.", "The ground state's moments on protactinium are the spins alone, without the orbital moments that spin–orbit coupling brings. The real moments on protactinium, and their order, may be quite different, or they may vanish.", "The magnetic order is undecided, since the lowest states are too close to rank with confidence.", "The gap depends on the order: in r²SCAN+rVV10 and on the same k-points, another state, with a net moment of 1.0 μB per formula unit, has a gap that is 0.14 eV narrower."]}, "run_times": {"this_property": ["Our DFT code, r²SCAN+rVV10 single point with density of states (14 atoms, 5×5×5 k-mesh, 10×10×10 k-mesh for the density of states, spin-polarised): 16 min on 16 vCPUs (Intel Xeon)."]}}